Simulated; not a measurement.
{"formula": "MoF5", "space_group": "C2/c", "property": "electric field gradients and quadrupole couplings", "method": {"name": "r²SCAN+U+rVV10 (U = 2.7 eV on Mo)", "program": "dft", "known_error": "In our tests on 74 crystals, none a known magnet or with a U, 83 quadrupole couplings lay typically 10% from the measured ones, but small ones can be far off, and in four salts with nearly degenerate d orbitals Fe's Mössbauer splittings were mostly 1.6 to 3 times too large."}, "notes": ["The gradients are for atoms at rest. Vzz is the tensor's principal value of largest size. A coupling is the size of eQVzz/h, for the isotope's tabulated quadrupole moment Q (Stone, IAEA, INDC(NDS)-0833, 2021). A site's number counts its element's sites in the structure's order.", "The gradients are those of the magnetic state, whose order, uneven filling of the orbitals or slight distortion can give a site a gradient or an asymmetry that the structure's symmetry forbids. Where it makes a site's atoms differ, the largest is given. An NQR line leaves out the hyperfine field of that order, which would split it.", "The remaining notes are on the crystal's structure and ground state.", "r²SCAN+U+rVV10 can choose the wrong magnetic order, or give one to a crystal that really has none.", "A U can give moments to a compound with one d electron that really has none, as it does the metal SrVO₃, and VO₂, whose ions really pair."], "caution": "The crystal's structure or ground state is in some doubt; see the notes after the results.", "structure": {"cell": {"a": 5.181, "b": 9.119, "c": 7.228, "beta": 107.35}, "sites": [["Mo", "4c", 0.25, 0.25, 0], ["F", "4e", 0, 0.6724, 0.25], ["F", "8f", 0.0366, 0.1537, 0.4509], ["F", "8f", 0.1742, 0.4056, 0.1377]], "relaxed_in": "r²SCAN+U+rVV10 (U = 2.7 eV on Mo)", "starting_structure": "a calculated one from the Materials Project"}, "values": {"sites": {"Mo": {"Vzz_1e21_V_per_m2": -20.4, "asymmetry": 0.64, "Vzz_axis": "at 47° to its shortest bond (to F)", "isotope": "95Mo", "quadrupole_coupling_size_MHz": 10.8, "highest_NQR_line_MHz": 3.04}, "F1": {"Vzz_1e21_V_per_m2": 13.0, "asymmetry": 0.01}, "F2": {"Vzz_1e21_V_per_m2": 5.12, "asymmetry": 0.05}, "F3": {"Vzz_1e21_V_per_m2": 4.54, "asymmetry": 0.29}}}, "ground_state": {"method": "r²SCAN+U+rVV10", "program": "dft", "energy_above_hull_meV_per_atom": 61, "magnetic_order": "ferromagnetic", "kind_of_order_is_decided_in_this_method": false}, "notes_on_the_results": {"notes": ["By Löwdin's projections, Mo's d orbitals hold 3.57 electrons, and dxy + dx²−y² − (dxz + dyz)/2 − dz² is −0.35, with z along the axis of Vzz. These counts move charge from anions to cations, so they compare only between sites with like neighbours, and to about 0.03 electron. A positive imbalance makes Vzz more positive, but uneven p orbitals, which aren't counted, often outweigh it.", "The remaining notes are on the crystal's structure and ground state.", "The crystal's relaxation began in space group P2_1/c with 24 atoms in the primitive cell, and ended within 0.03 Å of the higher symmetry of space group C2/c.", "The crystal lies 61 meV per atom above another structure of this formula, one from the Materials Project in space group C2/m.", "The magnetic order is undecided, since the lowest states are too close to rank with confidence.", "The electrons with a U may settle in several states, and this is the lowest that a search found in this cell.", "The gap in r²SCAN+U+rVV10 may be too narrow, but a U on Mo or W can also open a gap in a crystal that is really a metal."]}, "run_times": {"this_property": ["r²SCAN+U+rVV10 single point with electric field gradients (24 atoms, 120 k-points, spin-polarised): 39 s on 16 vCPUs (Intel Xeon).", "r²SCAN+U+rVV10 single point (24 atoms, 120 k-points, spin-polarised): 37 s on 16 vCPUs (AMD EPYC).", "Together these used 20 vCPU-minutes."]}}